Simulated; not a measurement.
{"formula": "Y6Ni2In", "space_group": "Immm", "property": "optical response and colour of a metal", "method": {"name": "r²SCAN", "program": "dft", "known_error": "In our tests on 21 metals, its reflectance near 633 nm missed the measured one by 4 percentage points in the median, but by 19 to 28 in copper, TiN and AuAl₂, and in an earlier test by 38 in VN."}, "notes": ["The spectrum is that of independent particles, without local fields or spin–orbit coupling. The free electrons' damping isn't calculated, but taken as 0.1 eV. The transitions between bands are smeared by 0.1 eV, and their lifetimes, which would smooth peaks and dips, are left out.", "A reflectance is a flat surface's at normal incidence, and the colour is that of its mirror reflection in daylight. They and ε are means over polarisations. The film is free-standing and has that mean ε, and the sunlight is AM1.5G. The sphere is far smaller than the wavelength, and a value for a range is a mean over photon energy.", "The lowest plasmon is taken as the first energy at which ε₁ rises through zero with an ε₂ under 2, or under 5 if that zero is sharp. The strongest peak of energy loss can lie far higher. Over 8 eV ε₁ often grazes zero, so the plasmon can be many eV wide, and another zero could have counted. Its energy hasn't been tested against measurement."], "structure": {"cell": {"a": 9.42, "b": 9.781, "c": 10.057}, "sites": [["Y", "8l", 0, 0.2951, 0.2306], ["Y", "8m", 0.1935, 0, 0.1742], ["Y", "8n", 0.2922, 0.318, 0], ["Ni", "4g", 0, 0.1439, 0], ["Ni", "4i", 0, 0, 0.378], ["In", "2b", 0, 0.5, 0.5], ["In", "2d", 0.5, 0, 0.5]], "relaxed_in": "r²SCAN", "starting_structure": "a calculated one from the Alexandria database"}, "values": {"unscreened_plasma_energy_of_free_electrons_eV": 1.62, "least_unscreened_plasma_energy_over_polarisations_eV": 1.45, "polarisation_of_plasmon_and_onset": "along a", "lowest_plasmon_eV": 12.51, "interband_onset_eV": null, "reflectance_percent": {"450 nm": 48, "550 nm": 52, "633 nm": 57, "650 nm": 58}, "permittivity_at_633_nm": {"ε1": -5.1, "ε2": 17}, "interband_ε2": {"0.5 eV": 53, "0.75 eV": 43, "1 eV": 39, "1.25 eV": 33, "1.5 eV": 24, "2 eV": 16, "3 eV": 11, "5 eV": 5.6}, "plasmonic_quality_−ε1/ε2_at_633_nm": 0.29, "colour_CIELAB": {"L*": 78, "a*": 2, "b*": 5, "C*": 5}, "sunlight_absorbed_by_an_opaque_piece_percent": 43, "daylight_through_a_10_nm_film_percent": 30, "width_of_hyperbolic_range_eV": 0.0, "absorption_of_a_small_sphere_in_water_um2_per_um3": {"400 to 700 nm": 19, "700 to 1350 nm": 5.2}, "mean_interband_ε2_from_800_to_2500_nm": 37}, "ground_state": {"method": "r²SCAN", "program": "dft", "energy_above_hull_meV_per_atom": 7, "magnetic_order": "none"}, "notes_on_the_results": {"notes": ["The free electrons' plasma energy is 1.62 eV (1.8 along a, 1.4 along b and 1.6 along c). The plasmon is given for light polarised along a, where the crystal conducts best. That polarisation's ε₁ first rises through zero at 0.64 eV, but with an ε₂ of 37 that is too damped to count as a plasmon. The lowest zero that is sharp, or has little loss, is the plasmon at 12.51 eV.", "For light polarised along a, the ε₂ of the transitions between bands is already over 1 at 0.3 eV, the lowest energy that is looked at, so no onset is given. A clear window, in which it stays under 1 just above the plasmon, is looked for only where the plasmon lies under 5 eV.", "At 633 nm, by axis, ε is −0.83 + 15i along a, −3.9 + 17i along b and −11 + 19i along c. Depending on the polarisation, it reflects 50% along a, 56% along b and 66% along c, a contrast of 15 points by the unrounded values.", "The absorption of a small sphere of it in water has no strong, clear peak between 0.5 and 5 eV, but rises to 87 μm² per μm³ by 5 eV. The sphere's plasmon needs ε₁ near −3.5 and a small ε₂.", "From 2.78 eV to 3.12 eV, ε₁ is negative for one polarisation and positive for another, and that is the widest of several such stretches. But to count as hyperbolic it has to be larger in size than ε₂ in both, and no such range is 0.05 eV wide. Within that stretch it comes nearest at 2.96 eV, where ε is 1.1 + 11i along a, −1.6 + 12i along b and −4.0 + 11i along c."]}, "run_times": {"this_property": ["r²SCAN single point with independent-particle optics (18 atoms, 5×5×5 k-mesh, 324 bands, k·p interpolation between the k-points): 98 s on 16 vCPUs (AMD EPYC)."]}}